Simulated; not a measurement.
{"material": "ZrO2 with V on 3.12% of the cation sites and N on 1.56% of the anion sites, stress-free", "wanted": "its permittivity, stiffness and piezoelectric constants", "series": ["Fluorite oxides with 1 V on cation sites and 1 N on anion sites, in a cell of 32 formula units, stress-free: the host changes", "ZrO2 with 1 X on cation sites and 1 N on anion sites, in a cell of 32 formula units, stress-free: the element X changes", "ZrO2 with n V on cation sites and n N on anion sites, in a cell of 32 formula units, stress-free: the number n changes"], "method": "Plane-wave PAW DFT in our DFT code, at 0 K, in a neutral periodic cell of 32 formula units, Zr31VO63N, with a smooth cutoff centred at 570 eV (510 in HSE06). Structures were searched with the learned potential PET-MAD, and relaxed on the forces of r²SCAN+rVV10. The cations are in one fixed quasi-random arrangement. Vacancies and guest anions are on the lowest sites that a search of each stress-free phase found. The search for the tetragonal phase leans against forms in which Hf and Zr lose their eighth bond, so such a form can lie lower. The cell's edges are relaxed and its angles held, but for the monoclinic one. Values in r²SCAN, PBEsol, LDA and HSE06 are each relaxed again in that functional, on its own lattice. Gaps are between the last filled and the first empty level on four k-points that include Γ, after a search for lower electronic states. Optical permittivities and Born charges are by perturbation theory, on k-points that our DFT code refines. The ions' harmonic response, the stiffness and the Berry phases are by finite differences on the k-point (¼, ¼, ¼), and in HSE06 on those four points.", "definitions": "Permittivities are relative and at fixed strain, stiffnesses are at fixed field, and piezoelectric constants are the proper ones. All are those of one domain, with no part from moving walls, hopping defects or a change of phase. Axes 1, 2 and 3 are x, y and z, which lie along or near each cell's a, b and c. In the polar phase a is the long axis, and c points along the polarisation as counted from the fluorite structure. The tetragonal phase has a cell like the fluorite's, and its fourfold axis is that of its largest shift, which is usually a. d33f is along c, with the plane across it clamped. A mean is a third of the trace. The effective polar frequency is that at which one vibration with all the Born charges' strength would give the ions' part of the permittivity. The shifts are means along axis 3, for a field or a strain along it, and linearity is tested only there. Coordinations are Hoppe's effective ones.", "known_errors": ["Mean errors of r²SCAN+rVV10 against measurements at room temperature, with marks that were set beforehand: monoclinic and polar fluorites' static permittivity, 17% on 4 values (mark 25%); bulk yttria-stabilised zirconia's static permittivity, 21% on 4 values (mark 20%) and 44% on 1 change with doping, which misses; doped tetragonal and cubic films' static permittivity, 41% on 6 values (mark 25%), which misses; yttria-stabilised zirconia's optical permittivity, 9% on 1 value (mark 10%).", "For HfO2 and its alloys alone, the sizes were off by these amounts: static permittivity −31 to +145% (8 values).", "For ZrO2 and its alloys alone, the sizes were off by these amounts: static permittivity −11 to +27% (6 values); optical permittivity +9% (1 value).", "Laboratories differ by up to about half on these permittivities. Stiffnesses, piezoelectric constants, strained films and uncompensated vacancies weren't checked against measurements.", "Against denser k-meshes, in one or two doped cells, the semilocal permittivities, stiffnesses and e33 moved by 0.2% at most, and the shears' e by under 2%, but the one k-point splits tetragonal HfO2's two equal principal values by up to 6%.", "In 16 polar cells VASP, along our DFT code's patterns of shifts, differed on average by 2.9% in the ions' part of ε33, 3.7% in e33 and 0.6% in C33.", "In 3 doped hafnias, the standard deviation between two or three quasi-random arrangements was 0 to 2% in the monoclinic phase's mean static permittivity, 1 to 5% in the polar one's, 18 to 39% in the tetragonal one's and 7 to 43% in e33.", "In 5 doped zirconias, the standard deviation between two or three quasi-random arrangements was 0 to 1% in the monoclinic phase's mean static permittivity, 1 to 10% in the polar one's, 2 to 7% in the tetragonal one's and 3 to 32% in e33."], "doubts": ["Some of these results are doubtful; see the notes after them."], "phases": {"polar orthorhombic (Pca2₁)": {"mean_static_permittivity": {"r²SCAN+rVV10": 25.9, "r²SCAN": 26.8, "PBEsol": 27.4, "LDA": 26.7, "HSE06": 25.5}, "static_permittivity_11_22_33": {"r²SCAN+rVV10": [21.8, 27.7, 28.3], "r²SCAN": [22.1, 29.0, 29.2], "PBEsol": [23.3, 29.9, 29.2], "LDA": [22.4, 28.6, 29.0], "HSE06": [21.2, 27.4, 27.9]}, "mean_optical_permittivity": {"r²SCAN+rVV10": 5.15, "r²SCAN": 5.12, "PBEsol": 5.63, "LDA": 5.63, "HSE06": 4.74}, "e33_C_per_m2": {"r²SCAN+rVV10": -1.74, "r²SCAN": -1.54, "PBEsol": -1.68, "LDA": -2.4, "HSE06": -1.43}, "e31_C_per_m2": {"r²SCAN+rVV10": -2.09, "r²SCAN": -2.31, "PBEsol": -2.0, "LDA": -2.46, "HSE06": -2.34}, "e32_C_per_m2": {"r²SCAN+rVV10": -2.12, "r²SCAN": -2.06, "PBEsol": -2.05, "LDA": -2.56, "HSE06": -1.91}, "e15_C_per_m2": {"r²SCAN+rVV10": -0.34, "r²SCAN": -0.4, "PBEsol": -0.36, "LDA": -0.52, "HSE06": -0.43}, "e24_C_per_m2": {"r²SCAN+rVV10": 0.72, "r²SCAN": 0.73, "PBEsol": 0.75, "LDA": 0.6, "HSE06": 0.64}, "d33_pm_per_V": {"r²SCAN+rVV10": -2.5, "r²SCAN": -1.7, "PBEsol": -2.4, "LDA": -4.7, "HSE06": -1.4}, "d31_pm_per_V": {"r²SCAN+rVV10": -4.1, "r²SCAN": -5.6, "PBEsol": -4.0, "LDA": -6.3, "HSE06": -6.1}, "d32_pm_per_V": {"r²SCAN+rVV10": -3.4, "r²SCAN": -3.1, "PBEsol": -3.5, "LDA": -4.6, "HSE06": -2.6}, "d15_pm_per_V": {"r²SCAN+rVV10": -4.2, "r²SCAN": -5.3, "PBEsol": -4.7, "LDA": -8.6, "HSE06": -5.8}, "d24_pm_per_V": {"r²SCAN+rVV10": 8.6, "r²SCAN": 8.9, "PBEsol": 9.7, "LDA": 6.4, "HSE06": 7.5}, "d33f_pm_per_V": {"r²SCAN+rVV10": -4.71, "r²SCAN": -4.11, "PBEsol": -4.71, "LDA": -7.5, "HSE06": -3.68}, "C11_C22_C33_GPa": {"r²SCAN+rVV10": [343, 375, 370], "r²SCAN": [320, 376, 375], "PBEsol": [333, 362, 358], "LDA": [334, 361, 353], "HSE06": [316, 391, 390]}, "C23_C13_C12_GPa": {"r²SCAN+rVV10": [122, 100, 130], "r²SCAN": [123, 93, 120], "PBEsol": [120, 101, 128], "LDA": [110, 93, 121], "HSE06": [128, 90, 120]}, "C44_C55_C66_GPa": {"r²SCAN+rVV10": [84, 81, 119], "r²SCAN": [83, 74, 113], "PBEsol": [78, 76, 114], "LDA": [80, 75, 122], "HSE06": [86, 73, 114]}, "Hill_bulk_and_shear_moduli_GPa": {"r²SCAN+rVV10": [199, 104], "r²SCAN": [193, 100], "PBEsol": [194, 98], "LDA": [183, 100], "HSE06": [195, 102]}, "gap_eV": {"r²SCAN+rVV10": 2.43, "r²SCAN": 2.47, "PBEsol": 2.09, "LDA": 2.08, "HSE06": 4.0}, "lattice_constants_A": {"r²SCAN+rVV10": [5.279, 5.052, 5.078], "r²SCAN": [5.297, 5.064, 5.093], "PBEsol": [5.263, 5.042, 5.066], "LDA": [5.215, 5.006, 5.025], "HSE06": [5.28, 5.049, 5.079]}, "what_explains_them_in_r²SCAN+rVV10": {"volume_per_cation_site_A3": 33.86, "density_g_per_cm3": 5.979, "by_element": {"V": {"coordination": 3.9, "bond_A": 1.835, "bader_charge_e": 2.19, "mean_born_charge_e": 4.75, "shift_against_O_pm_per_MV_per_cm": 0.64, "shift_against_O_pm_per_percent_of_strain": -0.9}, "Zr": {"coordination": 6.7, "bond_A": 2.143, "bader_charge_e": 2.69, "mean_born_charge_e": 5.39, "shift_against_O_pm_per_MV_per_cm": 0.94, "shift_against_O_pm_per_percent_of_strain": -1.26}, "O": {"coordination": 3.4, "bond_A": 2.138, "bader_charge_e": -1.34, "mean_born_charge_e": -2.69}, "N": {"coordination": 1.0, "bond_A": 1.642, "bader_charge_e": -1.18, "mean_born_charge_e": -2.31, "shift_against_O_pm_per_MV_per_cm": -0.47, "shift_against_O_pm_per_percent_of_strain": -0.08}}, "largest_shear_stress_that_the_held_shape_leaves_GPa": 0.6, "anions'_mean_polar_shift_A": 0.276, "vacancies'_and_guest_anions'_sites": [{"what": "N", "bonded_sites": ["V", "Zr", "Zr"], "nearest_dopant_A": 2.0}], "effective_polar_frequency_per_cm": 303, "ions'_part_of_the_permittivity_33": {"linear": 23.2, "between fields of ±1 MV/cm": 23.2}, "with_the_ions_clamped": {"e33_C_per_m2": 0.67, "C33_GPa": 424}, "ions'_part_of_e33_C_per_m2": {"linear": -2.41, "between strains of ±0.5%": -2.41}}}, "tetragonal (P4₂/nmc)": {"mean_static_permittivity": {"r²SCAN+rVV10": 45.8, "r²SCAN": 53.4, "PBEsol": 48.1, "LDA": 37.4, "HSE06": 50.4}, "static_permittivity's_principal_values": {"r²SCAN+rVV10": [19.1, 58.4, 59.9], "r²SCAN": [18.8, 69.2, 72.1], "PBEsol": [20.7, 61.3, 62.2], "LDA": [22.2, 44.6, 45.5], "HSE06": [19.2, 64.8, 67.2]}, "mean_optical_permittivity": {"r²SCAN+rVV10": 5.21, "r²SCAN": 5.17, "PBEsol": 5.7, "LDA": 5.72, "HSE06": 4.81}, "Hill_bulk_and_shear_moduli_GPa": {"r²SCAN+rVV10": [191, 68]}, "gap_eV": {"r²SCAN+rVV10": 3.04, "r²SCAN": 3.04, "PBEsol": 2.71, "LDA": 2.69, "HSE06": 4.33}, "lattice_constants_A": {"r²SCAN+rVV10": [5.2, 5.079, 5.079], "r²SCAN": [5.228, 5.089, 5.089], "PBEsol": [5.175, 5.067, 5.067], "LDA": [5.1, 5.032, 5.032], "HSE06": [5.203, 5.072, 5.072]}, "share_of_Hf_and_Zr_with_eight_bonds_of_those_that_vacancies_allow": {"r²SCAN+rVV10": 1.0, "r²SCAN": 1.0, "PBEsol": 1.0, "LDA": 1.0, "HSE06": 1.0}, "what_explains_them_in_r²SCAN+rVV10": {"volume_per_cation_site_A3": 33.53, "density_g_per_cm3": 6.037, "by_element": {"V": {"coordination": 3.9, "bond_A": 1.776, "bader_charge_e": 2.21, "mean_born_charge_e": 4.75, "shift_against_O_pm_per_MV_per_cm": 1.11}, "Zr": {"coordination": 6.6, "bond_A": 2.152, "bader_charge_e": 2.7, "mean_born_charge_e": 5.48, "shift_against_O_pm_per_MV_per_cm": 2.14}, "O": {"coordination": 3.2, "bond_A": 2.137, "bader_charge_e": -1.34, "mean_born_charge_e": -2.73}, "N": {"coordination": 1.0, "bond_A": 1.698, "bader_charge_e": -1.35, "mean_born_charge_e": -2.72, "shift_against_O_pm_per_MV_per_cm": -0.08}}, "largest_shear_stress_that_the_held_shape_leaves_GPa": 0.3, "anions'_mean_tetragonal_shift_along_a_b_c_A": [0.27, 0.05, 0.05], "vacancies'_and_guest_anions'_sites": [{"what": "N", "bonded_sites": ["V", "Zr", "Zr", "Zr"], "nearest_dopant_A": 2.1}], "effective_polar_frequency_per_cm": 219, "ions'_part_of_the_permittivity_33": {"linear": 53.8, "between fields of ±1 MV/cm": 53.8}}}, "monoclinic (P2₁/c)": {"mean_static_permittivity": {"r²SCAN+rVV10": 20.4, "r²SCAN": 20.7, "PBEsol": 21.2, "LDA": 20.1, "HSE06": 19.8}, "static_permittivity's_principal_values": {"r²SCAN+rVV10": [16.9, 21.6, 22.6], "r²SCAN": [17.4, 21.8, 22.8], "PBEsol": [17.7, 22.5, 23.4], "LDA": [16.6, 21.5, 22.3], "HSE06": [17.1, 20.7, 21.6]}, "mean_optical_permittivity": {"r²SCAN+rVV10": 4.99, "r²SCAN": 4.95, "PBEsol": 5.42, "LDA": 5.43, "HSE06": 4.58}, "Hill_bulk_and_shear_moduli_GPa": {"r²SCAN+rVV10": [167, 90]}, "gap_eV": {"r²SCAN+rVV10": 2.61, "r²SCAN": 2.61, "PBEsol": 2.3, "LDA": 2.32, "HSE06": 4.03}, "lattice_constants_A": {"r²SCAN+rVV10": [5.29, 5.124, 5.218], "r²SCAN": [5.33, 5.15, 5.21], "PBEsol": [5.292, 5.125, 5.198], "LDA": [5.235, 5.08, 5.17], "HSE06": [5.321, 5.147, 5.183]}, "what_explains_them_in_r²SCAN+rVV10": {"angles_deg": [90.0, 90.0, 99.2], "volume_per_cation_site_A3": 34.91, "density_g_per_cm3": 5.799, "by_element": {"V": {"coordination": 3.0, "bond_A": 1.77, "bader_charge_e": 2.17, "mean_born_charge_e": 4.59, "shift_against_O_pm_per_MV_per_cm": 0.98}, "Zr": {"coordination": 6.7, "bond_A": 2.142, "bader_charge_e": 2.68, "mean_born_charge_e": 5.33, "shift_against_O_pm_per_MV_per_cm": 0.58}, "O": {"coordination": 3.4, "bond_A": 2.137, "bader_charge_e": -1.34, "mean_born_charge_e": -2.66}, "N": {"coordination": 1.0, "bond_A": 1.62, "bader_charge_e": -1.13, "mean_born_charge_e": -2.17, "shift_against_O_pm_per_MV_per_cm": 0.34}}, "largest_shear_stress_that_the_held_shape_leaves_GPa": 1.0, "vacancies'_and_guest_anions'_sites": [{"what": "N", "bonded_sites": ["V", "Zr", "Zr"], "nearest_dopant_A": 2.1}], "effective_polar_frequency_per_cm": 346, "ions'_part_of_the_permittivity_33": {"linear": 16.6, "between fields of ±1 MV/cm": 16.7}}}}, "changes": {"from": "ZrO2, stress-free", "the polar phase's mean static permittivity": {"r²SCAN+rVV10": 0.9, "r²SCAN": 1.0, "PBEsol": 1.0, "LDA": 2.2, "HSE06": 0.7, "methods_agree_on_the_sign": "yes"}, "the polar phase's e33, in C/m²": {"r²SCAN+rVV10": -0.08, "r²SCAN": -0.06, "PBEsol": -0.12, "LDA": -0.62, "HSE06": -0.02, "methods_agree_on_the_sign": "yes"}, "the polar phase's d33 with its plane clamped, in pm/V": {"r²SCAN+rVV10": -0.28, "r²SCAN": -0.21, "PBEsol": -0.42, "LDA": -2.74, "HSE06": -0.12, "methods_agree_on_the_sign": "yes"}, "the tetragonal phase's mean static permittivity": {"r²SCAN+rVV10": -2.9, "r²SCAN": -3.4, "PBEsol": -3.4, "LDA": -2.8, "HSE06": -1.9, "methods_agree_on_the_sign": "yes"}, "the monoclinic phase's mean static permittivity": {"r²SCAN+rVV10": 0.6, "r²SCAN": 0.6, "PBEsol": 0.6, "LDA": 0.6, "HSE06": 0.6, "methods_agree_on_the_sign": "yes"}}, "r²SCAN+rVV10_structure_of_the_polar_phase": {"cell_A": [[10.557, 0.0, 0.0], [0.0, 10.105, 0.0], [0.0, 0.0, 10.156]], "fractional_positions": {"V": "0.9750 0.0093 0.9900", "Zr": "0.9839 0.9906 0.5012; 0.0122 0.7629 0.7576; 0.0183 0.7604 0.2472; 0.9847 0.4892 0.0007; 0.9861 0.4950 0.4996; 0.0154 0.2602 0.7494; 0.0147 0.2568 0.2544; 0.7619 0.9892 0.7498; 0.7698 0.9911 0.2448; 0.7379 0.7573 0.9972; 0.7349 0.7583 0.4988; 0.7655 0.4913 0.7490; 0.7668 0.4908 0.2513; 0.7335 0.2585 0.9988; 0.7355 0.2571 0.4997; 0.4867 0.9906 0.0001; 0.4845 0.9893 0.5000; 0.5132 0.7568 0.7499; 0.5173 0.7564 0.2502; 0.4856 0.4909 0.0018; 0.4844 0.4909 0.4996; 0.5150 0.2579 0.7488; 0.5163 0.2571 0.2511; 0.2636 0.9921 0.7529; 0.2672 0.9887 0.2522; 0.2361 0.7574 0.0024; 0.2322 0.7581 0.5040; 0.2639 0.4939 0.7507; 0.2642 0.4899 0.2503; 0.2388 0.2552 0.9965; 0.2347 0.2568 0.5012", "O": "0.8584 0.8532 0.8679; 0.8835 0.8554 0.6220; 0.8656 0.8540 0.3693; 0.9018 0.8706 0.1150; 0.9313 0.5908 0.8236; 0.8160 0.5899 0.5695; 0.9342 0.5895 0.3199; 0.8192 0.5920 0.0738; 0.8652 0.3544 0.8731; 0.8857 0.3572 0.6236; 0.8666 0.3549 0.3743; 0.8858 0.3510 0.1233; 0.9345 0.0878 0.8267; 0.8176 0.0914 0.5746; 0.9322 0.0911 0.3241; 0.8144 0.0860 0.0590; 0.6123 0.8919 0.8737; 0.6333 0.8926 0.6241; 0.6168 0.8935 0.3734; 0.6419 0.8892 0.1234; 0.6807 0.6569 0.8201; 0.5661 0.6591 0.5697; 0.6835 0.6568 0.3215; 0.5683 0.6576 0.0699; 0.6148 0.3926 0.8742; 0.6348 0.3926 0.6240; 0.6160 0.3921 0.3749; 0.6358 0.3933 0.1246; 0.6828 0.1587 0.8192; 0.5668 0.1584 0.5688; 0.6865 0.1586 0.3175; 0.5679 0.1577 0.0716; 0.3624 0.8573 0.8755; 0.3827 0.8559 0.6263; 0.3661 0.8527 0.3760; 0.3939 0.8572 0.1245; 0.4308 0.5909 0.8225; 0.3173 0.5905 0.5723; 0.4335 0.5876 0.3191; 0.3172 0.5883 0.0727; 0.3649 0.3566 0.8746; 0.3840 0.3561 0.6248; 0.3646 0.3549 0.3748; 0.3863 0.3538 0.1242; 0.4326 0.0915 0.8218; 0.3162 0.0886 0.5704; 0.4353 0.0894 0.3213; 0.3156 0.0887 0.0703; 0.1040 0.9006 0.8905; 0.1318 0.8945 0.6326; 0.1156 0.8929 0.3806; 0.1528 0.8736 0.1392; 0.1809 0.6635 0.8209; 0.0658 0.6599 0.5758; 0.1819 0.6540 0.3281; 0.0699 0.6505 0.0740; 0.1151 0.3944 0.8744; 0.1346 0.3933 0.6249; 0.1151 0.3914 0.3751; 0.1352 0.3798 0.1238; 0.1853 0.1639 0.8141; 0.0658 0.1588 0.5710; 0.1822 0.1573 0.3197", "N": "0.0584 0.1270 0.0601"}}, "notes_on_the_results": {"doubts": ["The methods disagree widely on the polar phase's e33, in C/m²: from -2.4 to -1.43."]}, "run_times": ["one phase's search with PET-MAD, and its r²SCAN+rVV10 relaxations in our DFT code, 6 runs (96 atoms): 500 to 1,134 s each on 8 vCPUs (AMD EPYC, Intel Xeon).", "r²SCAN+rVV10 relaxations and responses to fields and strains, for 3 phases, in our DFT code (96 atoms): 2,161 s on 16 vCPUs (AMD EPYC).", "the phases relaxed again in r²SCAN, in our DFT code, with steps from PET-MAD (96 atoms): 351 s on 8 vCPUs (AMD EPYC).", "r²SCAN relaxations and responses to fields and strains, for 3 phases, in our DFT code (96 atoms): 1,426 s on 16 vCPUs (AMD EPYC).", "the phases relaxed again in PBEsol, in our DFT code, with steps from PET-MAD (96 atoms): 122 s on 8 vCPUs (Intel Xeon).", "PBEsol relaxations and responses to fields and strains, for 3 phases, in our DFT code (96 atoms): 1,521 s on 16 vCPUs (AMD EPYC).", "the phases relaxed again in LDA, in our DFT code, with steps from PET-MAD (96 atoms): 298 s on 8 vCPUs (Intel Xeon).", "LDA relaxations and responses to fields and strains, for 3 phases, in our DFT code (96 atoms): 1,605 s on 16 vCPUs (AMD EPYC).", "HSE06 relaxations and responses to fields and strains, for 3 phases, in our DFT code (96 atoms): 378 s on one H100."]}